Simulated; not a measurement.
{"formula": "Ca2RhGa12", "space_group": "P4/mmm", "property": "plasma frequency and Fermi velocity", "method": {"name": "r²SCAN", "program": "The DFT code and BoltzTraP2 26.3.1", "known_error": "In our tests on 28 metals, its plasma frequencies missed the measured ones by 13% in the median and were mostly too high, most of all in the magnets Fe and FeSn, at 1.7 and 2.6 times the measured."}, "notes": ["BoltzTraP2 interpolated the bands from 198 irreducible k-points. The sums over the Fermi surface are at 300 K, without spin–orbit coupling. The plasma frequency is Drude's, unscreened. All electrons are taken to have one mean free path λ, which isn't calculated. Correlations that make electrons heavier are left out."], "values": {"plasma_frequency_eV": 4.86, "rms_fermi_velocity_1e5_m_per_s": 7.43, "resistivity_times_mean_free_path_1e-16_ohm_m2": 17.4, "lowest_plasma_frequency_eV": 2.25, "highest_plasma_frequency_eV": 5.74, "resistivity_times_mean_free_path_along_best_axis_1e-16_ohm_m2": 12.9, "resistivity_times_mean_free_path_along_worst_axis_1e-16_ohm_m2": 58.8}, "structure": {"cell": {"a": 4.224, "c": 16.067}, "sites": [["Ca", "2g", 0, 0, 0.2471], ["Rh", "1a", 0, 0, 0], ["Ga", "2h", 0.5, 0.5, 0.1832], ["Ga", "2h", 0.5, 0.5, 0.3348], ["Ga", "4i", 0, 0.5, 0.0867], ["Ga", "4i", 0, 0.5, 0.4234]], "relaxed_in": "r²SCAN", "starting_structure": "a calculated one from the Alexandria database"}, "ground_state": {"method": "r²SCAN", "program": "dft", "energy_above_hull_meV_per_atom": 15, "magnetic_order": "none"}, "notes_on_the_results": {"notes": ["The plasma frequency is 5.74 eV in the ab plane and 2.25 along c, with a root mean square of 4.86. On their own k-mesh, these sums have 0.31 states per eV and atom at the Fermi level.", "The resistivity times λ is 12.9 × 10⁻¹⁶ Ω m² in the ab plane and 58.8 along c, with a harmonic mean of 17.4.", "The remaining notes are on the crystal's structure and ground state.", "The crystal's relaxation began in space group P4/nbm with 30 atoms in the primitive cell, and ended within 0.03 Å of the higher symmetry of space group P4/mmm."]}, "run_times": {"this_property": ["r²SCAN single point with band energies, 5 runs (15 atoms, 243 k-points): from 18 s (bands at 40 k-points) to 59 s (bands at 198 k-points) on 16 vCPUs (Intel Xeon), summing to 3.3 min.", "BoltzTraP2, band interpolation and Boltzmann transport, 3 runs (15 atoms, 6 bands): from 4 s (40 irreducible k-points) to 7 s (198 irreducible k-points) on 4 vCPUs (AMD EPYC), summing to 16 s.", "Together these used 54 vCPU-minutes."]}}